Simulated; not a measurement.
{"material": "amorphous Hf₅₂Ba₃₂Al₁₆ oxide", "nominal_atomic_percent": {"Al": 6.15, "Ba": 12.31, "Hf": 20.0, "O": 61.54}, "how_its_cells_were_made": "The learned potential PET-MAD-S 1.6 cooled 6 melts of about 99 atoms (starting temperature 4500 K) at 98 to 99 K/ps, with its pressure corrected to DFT's, to 45% of their starting temperature, and then to 300 K in a few ps. VASP, in r²SCAN+rVV10 without spin, then relaxed each glass's atoms and volume at 0 K. Springs kept the hot anions from pairing. So fast a quench leaves more disorder than a real glass has, and the composition may really crystallise or unmix.", "cell": "Number 5 of 6. One cell's values scatter about the glass's.", "atoms_in_the_cell": {"Al": 6, "Ba": 12, "Hf": 20, "O": 61}, "structure": {"method": "A learned potential's quench, last relaxed in r²SCAN+rVV10 by our DFT code.", "cubic_cell_side_angstrom": 11.399, "positions_angstrom": {"Al": [[0.89, 4.82, 10.05], [3.51, 1.34, 1.8], [3.44, 1.35, 7.32], [10.25, 10.93, 6.34], [5.22, 8.36, 3.85], [10.5, 6.06, 2.62]], "Ba": [[6.57, 2.1, 2.22], [0.23, 1.96, 8.27], [4.6, 11.34, 10.18], [3.34, 5.25, 7.26], [9.0, 4.04, 11.11], [8.01, 9.11, 1.37], [11.2, 6.19, 7.1], [4.75, 4.04, 10.16], [7.6, 1.7, 7.88], [1.06, 8.74, 4.02], [1.15, 9.93, 8.09], [9.1, 3.14, 4.72]], "Hf": [[6.15, 7.58, 10.21], [2.66, 5.18, 3.93], [6.16, 5.5, 4.7], [9.64, 11.38, 10.27], [0.44, 3.3, 2.1], [4.21, 10.89, 4.44], [5.04, 2.47, 5.52], [0.75, 9.69, 0.26], [2.85, 7.54, 9.79], [6.07, 8.2, 6.65], [10.2, 0.6, 2.1], [1.91, 6.34, 0.95], [8.82, 7.91, 5.07], [7.72, 5.15, 7.25], [1.43, 1.49, 4.54], [3.89, 9.08, 1.27], [10.19, 7.35, 10.54], [5.16, 6.07, 1.77], [8.6, 9.08, 8.29], [7.69, 11.03, 4.62]], "O": [[0.95, 5.97, 2.67], [10.22, 9.3, 11.22], [6.71, 7.66, 4.64], [1.9, 1.83, 2.17], [0.33, 11.22, 10.4], [11.06, 1.77, 3.57], [7.1, 4.35, 8.96], [8.15, 5.69, 5.09], [7.95, 10.57, 9.53], [2.6, 2.24, 6.05], [8.29, 7.23, 7.14], [6.59, 1.43, 4.84], [6.62, 3.81, 5.96], [1.91, 8.4, 1.59], [6.39, 8.72, 8.51], [4.75, 2.54, 7.63], [2.66, 0.6, 8.6], [10.34, 9.18, 5.96], [4.48, 0.42, 6.21], [4.52, 6.58, 3.83], [3.33, 5.12, 1.89], [3.66, 11.06, 1.23], [8.94, 0.59, 5.92], [4.64, 9.05, 5.61], [8.19, 7.67, 10.11], [0.06, 10.46, 1.99], [10.15, 4.35, 2.64], [6.35, 4.76, 2.78], [4.28, 4.23, 4.84], [2.7, 9.44, 10.55], [5.66, 8.0, 2.1], [9.37, 1.85, 9.68], [0.3, 0.51, 6.04], [4.29, 1.41, 3.49], [5.77, 6.21, 6.66], [10.26, 7.06, 4.03], [6.02, 10.26, 3.67], [2.44, 5.62, 10.36], [1.45, 3.6, 3.99], [3.71, 9.18, 3.29], [1.94, 6.23, 5.37], [4.62, 6.82, 9.17], [5.5, 9.14, 11.21], [9.35, 4.07, 7.13], [0.79, 4.46, 0.41], [4.59, 2.12, 0.6], [10.38, 8.16, 8.68], [2.01, 7.52, 8.07], [10.67, 5.5, 9.8], [8.81, 0.13, 0.68], [6.21, 5.89, 0.06], [1.29, 4.12, 8.53], [7.63, 9.6, 6.34], [8.53, 0.76, 3.19], [3.78, 7.15, 0.44], [2.24, 11.1, 4.34], [8.69, 9.46, 3.79], [9.89, 6.72, 1.1], [10.03, 10.78, 8.11], [0.87, 7.58, 10.87], [10.61, 2.17, 0.98]]}}, "density": {"method": "The volume that VASP's r²SCAN+rVV10 gave after the learned potential's quench.", "known_error": "It was 4% from the measured density (root mean square) in 45 oxide glasses and dense films.", "g_per_cm3": 7.13}, "thermal_conductivity": {"method": "Calculated by the harmonic theory of Allen and Feldman, in r²SCAN+rVV10 without spin, by our plane-wave PAW DFT code. That relaxed the cell's atoms again at its volume, to 0.003 eV/Å, and found its force constants by perturbation theory, at 500 eV and Γ. They were interpolated to 4×4×4 wavevectors, with the long-ranged forces of the Born charges. A mode's diffusivity sums its couplings to the others by the heat flux, and we gave that sum's delta function a Gaussian's standard deviation of 1 meV, which is four spacings of the lower half of the modes. The modes have Bose–Einstein statistics, and the structure is frozen at every temperature. Anharmonicity, the long free paths of sound waves, any electrons' heat and a film's interfaces are left out.", "known_error": "It usually reads low, and it failed its check on films. For about 55 bulk oxide glasses at room temperature, it gave a median 0.8 of the measured value, and 0.65 to 1.1 for eight in ten. About a quarter of those were measured as diffusivities, which we multiplied by our own heat capacities. For 19 oxide and nitride films the median was 0.8 too, but that range was 0.5 to 1.6, and it predicted the changes between one laboratory's films no better than assuming none. In–Zn and In–Ga–Zn oxides read 0.45 to 0.75, and no oxide of Hf or Zr could be checked. Other temperatures are nearly unchecked, and the cold values can be much lower still, as Si₃N₄'s was at 100 K.", "at_300_k_w_per_m_k": 0.593, "along_x_y_and_z_at_300_k_w_per_m_k": [0.609, 0.568, 0.603], "by_temperature_w_per_m_k": {"100 K": 0.316, "150 K": 0.419, "200 K": 0.497, "250 K": 0.553, "300 K": 0.593, "400 K": 0.642, "500 K": 0.67, "600 K": 0.686}}, "dielectric_response": {"method": "Perturbation theory in r²SCAN+rVV10 by our DFT code, on a shifted 2×2×2 mesh, with the ions' part from the harmonic modes at Γ. One soft mode can dominate that part in a cell.", "known_error": "These weren't themselves checked against measurements. In 356 oxide cells both constants were a median 2% above those of a method in VASP, whose static constant erred by about 25% against measured oxides. That one was 1.6 to 1.8 times too high for five of nine films with much La or Zr, and only 0.4 to 0.6 of the four highest measured constants, those of Nb₂O₅, SrTa₂O₆, LaLuO₃ and a bismuth borate.", "electronic_dielectric_constant": 3.71, "static_dielectric_constant": 17.4, "mean_born_charges_e": {"Al": 2.72, "Ba": 2.76, "Hf": 4.56, "O": -2.31}}, "run_times": ["r²SCAN+rVV10 relaxation, perturbation theory with a field and Allen–Feldman sums in our DFT code (99 atoms): 615 s on 16 vCPUs (AMD EPYC)."]}